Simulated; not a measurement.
{"formula": "PaP2O7", "space_group": "P2_12_12_1", "property": "relaxed structure and formation energy", "method": {"name": "r²SCAN", "program": "dft", "known_error": "On compounds of Pa to Cm in our tests, with or without rVV10, it missed over 50 measured formation enthalpies by 0.07 to 0.08 eV per atom and 147 volumes by 2.2% on average. Its competing phases and elements may have used any of our builds. Put on one zero, their energies agreed within 0.13 meV per atom in nine of ten, but about one magnetic run in fifty ended in another state."}, "notes": ["The values with spin–orbit coupling rest on a further run, with no atom moved and the spins started along c. All the others leave it out. With Pa to Cm we haven't tested the coupling's effect on the formation energy against measurement, and it can differ much between functionals and between programs.", "The hull is built from a list of measured and predicted phases of these elements, in the same method. Most of those were relaxed by a learned potential and then loosely by DFT, which in a few left the potential's cell as it was.", "In our tests the cohesive energies of Th to Cm missed by up to 1 eV per atom.", "A label such as P1 counts that element's sites, in the structure's order.", "Few compounds of Pa have been made, so a missing competing phase is likelier than usual.", "A partly filled 5f shell has several states in r²SCAN, and a calculation can end in one that is up to 0.1 eV per atom above the lowest, with another gap and another ranking of the magnetic orders.", "The moments on protactinium are the spins alone, without the orbital moment, which opposes the spin and is usually as large or larger. The real moments on protactinium, and their order, may be quite different, or they may vanish.", "Protactinium has no stable isotope, so this crystal is radioactive.", "With spin–orbit coupling a gap in r²SCAN is usually too narrow, so it needn't be nearer the real one than the gap without.", "r²SCAN can choose the wrong magnetic order, or give one to a crystal that really has none."], "caution": "Some of these results are doubtful; see the notes after them.", "values": {"formation_energy_eV_per_atom": -2.859, "energy_above_hull_meV_per_atom": 0, "cohesive_energy_eV_per_atom": 6.16, "band_gap_eV": 1.47, "gap_is_direct": true, "least_direct_gap_eV": 1.47, "density_g_per_cm3": 3.94, "volume_Å3_per_atom": 17.07, "magnetic_order": "ferromagnetic", "kind_of_order_is_decided_in_this_method": false, "net_moment_μB_per_formula_unit": 1.0, "formation_energy_with_spin_orbit_eV_per_atom": -2.859, "band_gap_with_spin_orbit_eV": 1.24, "dimensions_of_bonding": 3, "is_polar": false, "nearest_neighbours_Å": {"P–O": 1.51, "Pa–O": 2.25}, "neighbours": {"Pa": "6 O at 2.25 to 2.28 Å [PaO₆ octahedron, angles 83 to 99°]", "P1 and P2": "4 O at 1.51 to 1.59 Å", "O1, O2, O3, O4, O6 and O7": "1 P at 1.51 to 1.52 Å and 1 Pa at 2.25 to 2.28 Å", "O5": "2 P at 1.59 Å (144° apart)"}, "lowest_mixture_of_other_formulas": [{"formula": "PaO(PO4)", "space_group": "C2/c", "share_of_atoms": 0.5, "formation_energy_eV_per_atom": -3.158, "structure_is_from": "Alexandria"}, {"formula": "PaP4O12", "space_group": "P-1", "share_of_atoms": 0.486, "formation_energy_eV_per_atom": -2.614, "structure_is_by_analogy": true}, {"formula": "P", "share_of_atoms": 0.014}], "energy_above_that_mixture_meV_per_atom": -11}, "structure": {"cell": {"a": 8.726, "b": 8.817, "c": 8.875}, "sites": [["Pa", "4a", 0.239, 0.247, 0.2333], ["P", "4a", 0.1452, 0.3538, 0.8366], ["P", "4a", 0.1572, 0.8443, 0.1362], ["O", "4a", 0.0111, 0.7726, 0.195], ["O", "4a", 0.0277, 0.8391, 0.6655], ["O", "4a", 0.1619, 0.0129, 0.1685], ["O", "4a", 0.1864, 0.8096, 0.9713], ["O", "4a", 0.1996, 0.2239, 0.7242], ["O", "4a", 0.2007, 0.5054, 0.7771], ["O", "4a", 0.2106, 0.3185, 0.9908]], "relaxed_in": "r²SCAN", "before_relaxation": {"source": "a guess, made by putting other elements into another crystal's structure, and relaxing or resizing it with learned potentials", "space_group": "P1", "cell": {"a": 8.849, "b": 8.868, "c": 8.887, "alpha": 89.66, "beta": 89.82, "gamma": 89.66}, "sites": [["Pa", "1a", 0, 0, 0], ["Pa", "1a", 0.0019, 0.4856, 0.505], ["Pa", "1a", 0.5024, 0.9893, 0.4845], ["Pa", "1a", 0.5058, 0.4954, 0.9989], ["P", "1a", 0.102, 0.8867, 0.3985], ["P", "1a", 0.1051, 0.3965, 0.1047], ["P", "1a", 0.3996, 0.8955, 0.8851], ["P", "1a", 0.4031, 0.388, 0.6024], ["P", "1a", 0.5988, 0.0933, 0.0883], ["P", "1a", 0.6023, 0.5901, 0.3996], ["P", "1a", 0.8994, 0.0875, 0.5994], ["P", "1a", 0.9062, 0.6007, 0.9027], ["O", "1a", 0.0116, 0.5255, 0.0246], ["O", "1a", 0.0264, 0.9886, 0.5235], ["O", "1a", 0.0435, 0.9344, 0.2457], ["O", "1a", 0.0553, 0.2462, 0.0436], ["O", "1a", 0.0613, 0.7259, 0.4384], ["O", "1a", 0.0686, 0.4139, 0.2699], ["O", "1a", 0.2359, 0.4156, 0.581], ["O", "1a", 0.2411, 0.9422, 0.9303], ["O", "1a", 0.2688, 0.4295, 0.0694], ["O", "1a", 0.2689, 0.9169, 0.415], ["O", "1a", 0.4287, 0.9139, 0.7183], ["O", "1a", 0.44, 0.7397, 0.9425], ["O", "1a", 0.4523, 0.4142, 0.7628], ["O", "1a", 0.4533, 0.2361, 0.5432], ["O", "1a", 0.4806, 0.5158, 0.5055], ["O", "1a", 0.5108, 0.0128, 0.958], ["O", "1a", 0.5299, 0.049, 0.2377], ["O", "1a", 0.5593, 0.5509, 0.2402], ["O", "1a", 0.5814, 0.2597, 0.0554], ["O", "1a", 0.5866, 0.7572, 0.4291], ["O", "1a", 0.7472, 0.031, 0.5486], ["O", "1a", 0.7466, 0.5508, 0.9364], ["O", "1a", 0.7565, 0.5305, 0.4426], ["O", "1a", 0.7611, 0.0415, 0.075], ["O", "1a", 0.9256, 0.0676, 0.7662], ["O", "1a", 0.9264, 0.2483, 0.5496], ["O", "1a", 0.9283, 0.7674, 0.9279], ["O", "1a", 0.9575, 0.5507, 0.7484]]}}, "notes_on_the_results": {"notes": ["DFT reaches this structure both by itself and after a learned potential has taken the relaxation's first steps. No distortion of lower symmetry was looked for, except any that an order of spins or orbitals brings, so the crystal may be unstable against one.", "The lowest orders that were compared lie within 1 meV per magnetic atom of each other, so in this method the crystal would order only below about 10 K, if at all, unless other pairs of spins couple more strongly.", "The crystal's relaxation began in space group P1 with 40 atoms in the primitive cell, and ended within 0.03 Å of the higher symmetry of space group P2_12_12_1.", "Through its 6 O, Pa shares corners with 6 P. Through its 4 O, each P shares corners with 3 Pa and 1 P (P–O–P 144°).", "The formation energy is relative to tetragonal Pa, black P (measured enthalpies usually start from red P or else from white P, which lies higher) and O₂ molecules.", "An estimate puts this formula's other structure higher. It rests on a stored DFT result in the DFT code's r²SCAN+rVV10, shifted by a fit to the scale of the DFT code's r²SCAN. Only the shift depends on a structure that a learned potential relaxed.", "The magnetic order is undecided, since the lowest states are too close to rank with confidence.", "The gap depends on the order: in r²SCAN and on the same k-points, another state, with opposed spins and no net moment, has a gap that is 0.09 eV wider.", "The band gap is direct, at the zone-boundary point k = (0, 0.5, 0.5). Both edges of the gap belong to the majority spin. The valence bands are as high at Γ, to within 0.01 eV. r²SCAN puts the filled 5f levels of protactinium too high and the empty ones too low, so the real gap may be much wider than r²SCAN's, as it was by 1.5 to 2 eV in our tests of three dioxides. Here k is in the reciprocal axes of the conventional cell."]}, "run_times": {"relaxation_and_ground_state": ["The learned potential PET-MAD, first guess at the structure, which DFT may not use (40 atoms): 26 s on 4 vCPUs (AMD EPYC).", "r²SCAN single point, 14 runs: from 19 s (40 atoms, 16 k-points, spin-polarised, light settings) to 67 s (80 atoms, 8 k-points, spin-polarised, light settings) on 16 vCPUs (Intel Xeon), summing to 9.2 min.", "r²SCAN relaxation, 6 runs (40 atoms, spin-polarised): from 1.7 min (12 k-points, 10 steps) to 7.1 min (16 k-points, 19 steps) on 16 vCPUs (Intel Xeon), summing to 22 min.", "r²SCAN single point with band energies, 3 runs (40 atoms, spin-polarised): from 65 s (12 k-points, bands at 17 k-points) to 3.7 min (54 k-points, bands at 96 k-points) on 16 vCPUs (Intel Xeon), summing to 6.6 min.", "r²SCAN+SOC single point with band energies, 2 runs (40 atoms, 12 k-points): 2.5 min (with a search for the band edges over many further k-points) and 4.5 min (bands at 17 k-points) on 16 vCPUs (Intel Xeon).", "Together these used 12 vCPU-hours."]}}